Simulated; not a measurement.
{"formula": "NaCuCl3", "space_group": "P-1", "property": "effective masses", "method": {"name": "r²SCAN+rVV10 without spin–orbit coupling or phonons, as the bare bands' conductivity masses, averaged over each edge's carriers at 300 K", "program": "The DFT code and BoltzTraP2 26.3.1"}, "notes": ["A carrier's mass is the harmonic mean over directions.", "The distance to the next band is the least at one k-point, among the states within 0.1 eV of the edge.", "The moments are held in their order, which a real crystal may have lost at 300 K. Another order, even of nearly the same energy, can halve or double a heavy mass.", "Values are capped at 50 mₑ. A heavier mass is only rough, and the interpolation's noise can make it far too light.", "The remaining notes are on the crystal's structure and ground state.", "Without a U, the gap in r²SCAN+rVV10 of a compound with moments on an open d shell can be several times too narrow.", "r²SCAN+rVV10 can choose the wrong magnetic order, or give one to a crystal that really has none."], "caution": "Some of these results are doubtful; see the notes after them.", "structure": {"cell": {"a": 3.906, "b": 6.842, "c": 8.948, "alpha": 101.89, "beta": 103.11, "gamma": 97.53}, "sites": [["Na", "2i", 0.2656, 0.2837, 0.0574], ["Cu", "2i", 0.0821, 0.861, 0.34], ["Cl", "2i", 0.1036, 0.4677, 0.7971], ["Cl", "2i", 0.2257, 0.193, 0.4784], ["Cl", "2i", 0.3695, 0.9378, 0.1568]], "relaxed_in": "r²SCAN+rVV10", "starting_structure": "a calculated one from the Alexandria database"}, "values": {"electron_mass_mₑ": "over 50", "electron_masses_by_direction_mₑ": {"along [011]": 35, "at 17° from [110]": "over 50", "at 31° from the normal to the bc plane": "over 50"}, "electron_density_of_states_mass_mₑ": 24, "effective_density_of_conduction_states_at_300_K_per_cm3": 3e+21, "distance_to_the_next_conduction_band_of_its_spin_eV": 0.06, "hole_mass_mₑ": 6.9, "hole_masses_by_direction_mₑ": {"along [011]": 2.3, "at 17° from [01−1]": "over 50", "at 7° from the normal to the bc plane": "over 50"}, "hole_density_of_states_mass_mₑ": 13, "effective_density_of_valence_states_at_300_K_per_cm3": 1.1e+21, "distance_to_the_next_valence_band_of_its_spin_eV": 0.12}, "ground_state": {"method": "r²SCAN+rVV10", "program": "dft", "energy_above_hull_meV_per_atom": 36, "magnetic_order": "antiferromagnetic"}, "notes_on_the_results": {"notes": ["Electrons: 34.9 mₑ along [011], 240 at 17° from [110] and 2000 at 31° from the normal to the bc plane, with a harmonic mean of 90. Their density-of-states mass, with all bands and valleys, is 24.4 mₑ. At the edge's own wavevector, the next band of its spin lies 0.19 eV higher. Among the states within 0.1 eV of the edge, that vertical distance falls to about 0.06 eV.", "Holes: 2.32 mₑ along [011], 200 at 17° from [01−1] and 650 at 7° from the normal to the bc plane, with a harmonic mean of 6.86. Their density-of-states mass, with all bands and valleys, is 12.6 mₑ. At the edge's own wavevector, the next band of its spin lies 0.24 eV lower. Among the states within 0.1 eV of the edge, that vertical distance falls to about 0.12 eV.", "The gap of these bands, 1.23 eV, is well under HSE06's, 2.93, but HSE06 can overstate the gaps of such compounds, so either may be the nearer.", "The magnetic cell is twice as large as the crystal's primitive cell. That folds the bands, so the next band can be the same one, brought from another wavevector.", "The remaining notes are on the crystal's structure and ground state.", "The crystal's relaxation moved far from the starting structure.", "Another structure of this formula, one built by analogy with a form of KCuCl₃, in space group P2_1/c, lies 7 meV per atom below the crystal."], "on_the_method": {"known_error": "We have no test on magnets or on bands as narrow as its electrons' and holes', whose masses depend strongly on the functional, and whose real carriers often hop as small polarons."}}, "run_times": {"this_property": ["r²SCAN+rVV10 single point with band energies, 5 runs (20 atoms, 108 k-points, spin-polarised): from 16 s (bands at 2 k-points) to 2.0 min (bands at 320 k-points) on 16 vCPUs, summing to 4.5 min.", "BoltzTraP2, band interpolation and Boltzmann transport (20 atoms, 12 bands, 345 irreducible k-points): 4 s on 4 vCPUs (AMD EPYC).", "Together these used 72 vCPU-minutes."]}}